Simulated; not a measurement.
{"formula": "Zr4Al2S", "space_group": "C2/m", "property": "optical response and colour of a metal", "method": {"name": "r²SCAN", "program": "dft", "known_error": "In our tests on 21 metals, its reflectance near 633 nm missed the measured one by 4 percentage points in the median, but by 19 to 28 in copper, TiN and AuAl₂, and in an earlier test by 38 in VN."}, "notes": ["The spectrum is that of independent particles, without local fields or spin–orbit coupling. The free electrons' damping isn't calculated, but taken as 0.1 eV. The transitions between bands are smeared by 0.1 eV, and their lifetimes, which would smooth peaks and dips, are left out.", "A reflectance is a flat surface's at normal incidence, and the colour is that of its mirror reflection in daylight. They and ε are means over polarisations. The film is free-standing and has that mean ε, and the sunlight is AM1.5G. The sphere is far smaller than the wavelength, and a value for a range is a mean over photon energy.", "The lowest plasmon is taken as the first energy at which ε₁ rises through zero with an ε₂ under 2, or under 5 if that zero is sharp. The strongest peak of energy loss can lie far higher. Over 8 eV ε₁ often grazes zero, so the plasmon can be many eV wide, and another zero could have counted. Its energy hasn't been tested against measurement."], "values": {"unscreened_plasma_energy_of_free_electrons_eV": 3.47, "least_unscreened_plasma_energy_over_polarisations_eV": 2.84, "polarisation_of_plasmon_and_onset": "in the direction in which the crystal conducts best", "lowest_plasmon_eV": 16.78, "interband_onset_eV": null, "reflectance_percent": {"450 nm": 47, "550 nm": 49, "633 nm": 51, "650 nm": 51}, "permittivity_at_633_nm": {"ε1": 2.3, "ε2": 19}, "interband_ε2": {"0.5 eV": 36, "0.75 eV": 34, "1 eV": 28, "1.25 eV": 23, "1.5 eV": 21, "2 eV": 18, "3 eV": 13, "5 eV": 8.0}, "colour_CIELAB": {"L*": 75, "a*": 1, "b*": 2, "C*": 2}, "sunlight_absorbed_by_an_opaque_piece_percent": 47, "daylight_through_a_10_nm_film_percent": 26, "width_of_hyperbolic_range_eV": 0.0, "absorption_of_a_small_sphere_in_water_um2_per_um3": {"400 to 700 nm": 16, "700 to 1350 nm": 6.0}, "mean_interband_ε2_from_800_to_2500_nm": 27}, "structure": {"cell": {"a": 11.359, "b": 3.685, "c": 8.109, "beta": 124.29}, "sites": [["Zr", "4i", 0.102, 0, 0.3718], ["Zr", "4i", 0.3322, 0, 0.936], ["Al", "4i", 0.3783, 0, 0.3344], ["S", "2a", 0, 0, 0]], "relaxed_in": "r²SCAN", "starting_structure": "a calculated one from the Alexandria database"}, "ground_state": {"method": "r²SCAN", "program": "dft", "energy_above_hull_meV_per_atom": 41, "magnetic_order": "none"}, "notes_on_the_results": {"notes": ["The free electrons' plasma energy is 3.47 eV (4.4 along b, 2.9 nearly perpendicular to the ab plane and 2.8 at 4° from a). The plasmon is given for light polarised in the direction in which the crystal conducts best. That polarisation's ε₁ first rises through zero at 1.40 eV, but with an ε₂ of 18 that is too damped to count as a plasmon. The lowest zero that is sharp, or has little loss, is the plasmon at 16.78 eV.", "For light polarised in the direction in which the crystal conducts best, the ε₂ of the transitions between bands is already over 1 at 0.3 eV, the lowest energy that is looked at, so no onset is given. A clear window, in which it stays under 1 just above the plasmon, is looked for only where the plasmon lies under 5 eV.", "At 633 nm, depending on the polarisation, the reflectance runs from 48 to 54%, a contrast of 6 points.", "The absorption of a small sphere of it in water has no strong, clear peak between 0.5 and 5 eV, but rises to 52 μm² per μm³ by 5 eV. The sphere's plasmon needs ε₁ near −3.5 and a small ε₂.", "From 3.58 eV to 6.06 eV, ε₁ is negative for one polarisation and positive for another, and that is the widest of several such stretches. But to count as hyperbolic it has to be larger in size than ε₂ in both, and no such range is 0.05 eV wide. Within that stretch it comes nearest at 5.84 eV, where ε is −1.4 + 8.2i at 52° from a and 2.6 + 9.2i along b."]}, "run_times": {"this_property": ["r²SCAN single point with independent-particle optics (7 atoms, 450 k-points, 61 empty bands, k·p interpolation between the k-points): 37 min on 4 vCPUs (AMD EPYC)."]}}